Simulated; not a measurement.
{"formula": "Sm", "space_group": "R-3m", "property": "relaxed structure and ground state", "method": {"name": "BEEF-vdW", "program": "VASP 6.6.1", "in_general": "The crystal is relaxed with density functional theory in VASP, a plane-wave PAW code, using BEEF-vdW, a nonlocal van der Waals functional that was trained on molecules, solids and surfaces, with spin. DFT starts from a learned potential's guess (PET-MAD or PET-OMat) where that lies near the starting structure, and from the starting structure too where the guess goes far. A few collinear magnetic orders are tried wherever a moment survives, and the relaxation keeps the starting symmetry unless such an order lowers it. All this is at 0 K, for perfectly ordered crystals, without zero-point energy, spin–orbit coupling or a Hubbard U. VASP gives the energies, forces and stresses, and our own optimiser moves the atoms and the cell, with the stress corrected for the finite cutoff.", "caveats": ["Holding 4f in the core can leave false steps in formation energy against La and Lu, which keep it in the valence. We haven't measured them in BEEF-vdW. A frozen 4f shell overstates the lanthanides' contraction. In our r²SCAN tests against measured cells, insulators' volumes were typically 2% too large with Pr or Nd and 1 to 2% too small with Dy to Tm, against 0.5% too large with Y, La or Lu.", "Our PAW files hold the 4f electrons of Sm in the core, as those of a trivalent ion, so its 4f moments and levels are left out unless a method treats that shell by name."]}, "notes": ["Sm is calculated as trivalent, with its 4f electrons held in the core, so their moment and levels are left out.", "Holding 4f in the core can leave false steps in formation energy against La and Lu, which keep it in the valence. We haven't measured them in BEEF-vdW. A frozen 4f shell overstates the lanthanides' contraction. In our r²SCAN tests against measured cells, insulators' volumes were typically 2% too large with Pr or Nd and 1 to 2% too small with Dy to Tm, against 0.5% too large with Y, La or Lu."], "values": {"volume_Å3_per_atom": 34.05, "density_g_per_cm3": 7.33, "formation_energy_eV_per_atom": 0.0, "band_gap_eV": 0.0, "magnetic_order_without_4f_moments": "none"}, "structure": {"cell": {"a": 3.661, "c": 26.408}, "sites": [["Sm", "3a", 0, 0, 0], ["Sm", "6c", 0, 0, 0.2224]], "relaxed_in": "BEEF-vdW", "starting_structure": "a measured one from the Crystallography Open Database", "before_relaxation": {"space_group": "R-3m", "cell": {"a": 3.621, "c": 26.249}, "sites": [["Sm", "3a", 0, 0, 0], ["Sm", "6c", 0, 0, 0.2222]]}}, "measured": ["Measured at an unlisted temperature: a = 3.621 Å and c = 26.249 Å (Daane et al., Acta Crystallographica, 1954; COD 9014498). The relaxed volume is 2.8% larger. In the measured cell, the relaxed fractional coordinates put every atom within 0.01 Å of its measured place."], "notes_on_the_results": {"notes": ["Relaxed Sm: space group R-3m, 3 atoms in the primitive cell, 34.05 Å³ per atom, 7.33 g/cm³", "Neighbours: Sm1 has 12 Sm (6 at 3.61 and 6 at 3.66 Å) [cuboctahedron]. Sm2 has 12 Sm (3 at 3.61, 3 at 3.62 and 6 at 3.66 Å) [anticuboctahedron].", "Formation energy: 0.000 eV per atom, from rhombohedral Sm (space group R-3m).", "Magnetism: no moments. No lower state came from starting with parallel or opposed spins. Sm's 4f moment is left out, since its 4f electrons are held in the core.", "Band gap (BEEF-vdW): none, so it is a metal. The density of states at the Fermi level, averaged over about 0.1 eV, is 1.31 per eV per atom."]}, "run_times": {"this_calculation": ["VASP, BEEF-vdW single point, 7 runs (light settings): from 25 s (3 atoms, 392 k-points) to 2.7 min (6 atoms, 196 k-points, spin-polarised) on 16 vCPUs, summing to 6.6 min.", "The learned potential PET-OMat, finite-difference Hessian to precondition DFT's relaxation, 2 runs (3 atoms): 10 to 11 s each on 4 vCPUs (Intel Xeon).", "VASP, BEEF-vdW relaxation, 2 runs (3 atoms, 4 steps): 63 s (242 k-points) and 3.4 min (1,250 k-points) on 16 vCPUs.", "VASP, BEEF-vdW single point with band energies (3 atoms, 512 k-points, bands at 126 k-points): 53 s on 16 vCPUs (AMD EPYC).", "Together these used 3.2 vCPU-hours."]}}